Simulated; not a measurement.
{"formula": "Cs2AgBiBr6", "space_group": "Fm-3m", "property": "the optical frequencies, with the atoms that move in each", "method": {"name": "lattice dynamics at Γ, starting from the crystal as relaxed in AM05", "program": "VASP 6.6.1", "run_in": "AM05", "as_run": ["VASP calculated the vibrations at Γ from displacements in AM05, for the relaxed crystal."], "in_general": "The harmonic frequencies at the zone centre of the primitive cell are calculated in the ground state's own method and magnetic order, for a metal or an insulator. They leave out the longitudinal shift, anharmonicity and the rest of the zone, so they can't show that a crystal is stable. Against 15 or more crystals' measurements, r²SCAN's and HSE06's highest frequency was typically 2 or 3% off, more if soft. Our DFT code gives the force constants, or VASP the forces on displaced atoms, from which our own scripts take them. The scripts impose the crystal's symmetry and the acoustic sum rule, and find the modes."}, "notes": ["VASP calculated the vibrations at Γ from displacements in AM05, for the relaxed crystal."], "caution": "Some of these results are doubtful; see the notes after them.", "structure": {"cell": {"a": 11.309}, "sites": [["Cs", "8c", 0.25, 0.25, 0.25], ["Ag", "4a", 0, 0, 0], ["Bi", "4b", 0.5, 0.5, 0.5], ["Br", "24e", 0.2474, 0, 0]], "relaxed_in": "AM05", "starting_structure": "a calculated one from the Materials Project"}, "values": {"lowest_optical_vibration_at_Γ_in_cm⁻¹": -12, "highest_vibration_at_Γ_without_the_longitudinal_shift_in_cm⁻¹": 165}, "notes_on_the_results": {"notes": ["Optical vibrations at Γ in cm⁻¹, each with the element that has the largest share of its kinetic energy: 12i (×3, 100% Br), 28 (×3, 75% Cs), 29 (×3, 100% Cs), 39 (×3, 100% Br), 50 (×3, 57% Br), 63 (×3, 100% Br), 89 (×3, 55% Ag), 121 (×2, 100% Br), 131 (×3, 65% Br), 165 (100% Br). In a polar crystal these are the transverse frequencies.", "The lowest frequency is too near zero to tell whether the crystal would distort, since for such a vibration a real one under 20 cm⁻¹ can't be told from an imaginary one.", "With an imaginary vibration, no element's frequency in step with its copies is given, nor the root mean square of all."], "on_the_method": {"caveats": ["The lowest frequency is too near zero to tell whether the crystal would distort, since for such a vibration a real one under 20 cm⁻¹ can't be told from an imaginary one."]}}, "run_times": {"this_calculation": ["VASP, AM05 forces in one displaced cell for Γ phonons, 6 runs (10 atoms, 4×4×4 k-mesh): 86 s to 2.2 min each on 16 vCPUs, summing to 10 min."]}}